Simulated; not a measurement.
{"formula": "Ca2Ir4Ga3Al", "space_group": "P-4m2", "property": "orbital make-up of the electronic states", "method": {"name": "r²SCAN, with Löwdin's projections of the states", "program": "our DFT code", "known_error": "In our tests on 61 crystals, our DFT code and VASP agreed within 0.05 eV on a centre and 1 point on a share nine times in ten, but another choice of orbitals often changes a share by 10 to 60% of itself, and typically moves a centre by 0.1 eV, or by 0.3 for an early metal's d and 0.7 for a metal's p."}, "notes": ["Our DFT code projects the states on free atoms' orbitals, made orthogonal by Löwdin's method, and our own script averages over energy, so counts and shares are approximate.", "A shell's centre is the mean energy of the middle 80% of its filled states, over all its element's atoms, and its marks are the means around their 10% and 90% points. Its count includes its share of the bonds, so a formally empty shell has one too.", "Energies are from the Fermi level, and states are counted down to −12 eV, or −17 for Ga 4s, Ga 4p and Al 3p. A shell may have gaps between its marks, so its centre is a mean and needn't be a level. Weight in a distant band can pull a mark far out, and the centre too.", "Densities of states are of both spins, and are converged to about 5%, except beside narrow peaks and in dips. Those at the Fermi level are averaged over about 0.1 eV, so beside a steep edge they take in its tail.", "The rest of the states lies in shells that aren't named, such as most elements' outer s, or in no orbital, as between the atoms. Most metals' empty p shells aren't projected on, so their neighbours' counts and shares take in part of that weight.", "The empty d shell of Ca is projected on for the shares, and not for the counts.", "The d shell of Ca is wide enough to take in part of the neighbours' states, so its weight at the Fermi level can be too high.", "These states are calculated without spin–orbit coupling, which would split Ir 5d."], "values": {"filled_shells": {"Ir 5d": {"electrons_per_atom": 8.3, "centre_eV": -2.45, "lower_mark_eV": -4.4, "upper_mark_eV": -1.0}, "Ga 4s": {"electrons_per_atom": 1.2, "centre_eV": -7.08, "lower_mark_eV": -8.8, "upper_mark_eV": -2.8}, "Ga 4p": {"electrons_per_atom": 2.3, "centre_eV": -3.39, "lower_mark_eV": -6.0, "upper_mark_eV": -0.9}, "Al 3p": {"electrons_per_atom": 2.0, "centre_eV": -3.83, "lower_mark_eV": -7.8, "upper_mark_eV": -0.9}}, "states_at_the_fermi_level_per_eV_per_atom": 0.33, "mean_states_per_eV_per_atom_in_ranges_from_the_fermi_level": {"−1.5 to 0 eV": 0.62, "−0.3 to 0 eV": 0.35, "0 to 0.3 eV": 0.35, "0 to 1.5 eV": 0.39}, "shares_at_the_fermi_level_percent": {"Ir 5d": 43, "Ga 4p": 24, "Ca 3d": 9, "Al 3p": 7, "Ga 4s": 5, "the rest": 12}, "states_at_the_fermi_level_per_eV_per_atom_of_its_element": {"Ca 3d": 0.14, "Ir 5d": 0.35, "Ga 4s": 0.05, "Ga 4p": 0.26, "Al 3p": 0.23}}, "structure": {"cell": {"a": 4.214, "c": 10.201}, "sites": [["Ca", "2g", 0, 0.5, 0.2374], ["Ir", "1a", 0, 0, 0], ["Ir", "1b", 0.5, 0.5, 0], ["Ir", "2g", 0, 0.5, 0.6294], ["Ga", "1c", 0.5, 0.5, 0.5], ["Ga", "2g", 0, 0.5, 0.8723], ["Al", "1d", 0, 0, 0.5]], "relaxed_in": "r²SCAN", "starting_structure": "a calculated one from the Alexandria database"}, "ground_state": {"method": "r²SCAN", "program": "our DFT code", "energy_above_hull_meV_per_atom": 35, "magnetic_order": "none"}, "notes_on_the_results": {"notes": ["Within 1.5 eV of the Fermi level the density of states, per eV and atom and averaged over about 0.1 eV, is highest (1.02) at −1.20 eV. Within 1.5 eV of the Fermi level it is lowest (0.32) at +0.05 eV."]}, "run_times": {"this_property": ["Our DFT code, r²SCAN single point with density of states, 2 runs (10 atoms, 324 k-points, 1,792-point k-mesh for the density of states): 30 s each on 16 vCPUs (AMD EPYC).", "Of these, the runs added for the analysis of the shells (methods run: r²SCAN) used 8.0 vCPU-minutes.", "Of these, the runs added for the analysis of the Fermi level (methods run: r²SCAN) used 8.0 vCPU-minutes.", "A calculation may also rest on runs that weren't added for it."]}}